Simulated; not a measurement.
{"formula": "ZnCO3", "space_group": "R-3c", "property": "relaxed structure and ground state", "method": {"name": "r²SCAN0", "program": "dft", "in_general": "The crystal is relaxed with density functional theory in a plane-wave PAW code, using r²SCAN0, a hybrid of r²SCAN with a quarter of exact exchange, with spin. DFT starts from a learned potential's guess (PET-MAD or PET-OMat) where that lies near the starting structure, and from the starting structure too where the guess goes far. A few collinear magnetic orders are tried wherever a moment survives, and the relaxation keeps the starting symmetry unless such an order lowers it. All this is at 0 K, for perfectly ordered crystals, without zero-point energy, spin–orbit coupling, a Hubbard U or long-range dispersion forces. Here r²SCAN relaxes each crystal first and searches its magnetic orders. r²SCAN0 then relaxes it again on a coarser k-mesh, and its energy is corrected to the usual mesh by the change that r²SCAN shows between the two. In HSE06, where we tested it, that leaves an error of about 2 meV per atom in an insulator, and up to 20 in a metal. Where both functionals give a crystal no moments and a gap of over 0.15 eV, and r²SCAN shows that the coarser mesh displaces its structure, that is corrected in the same way."}, "values": {"volume_Å3_per_atom": 9.2, "density_g_per_cm3": 4.53, "formation_energy_eV_per_atom": -1.638, "band_gap_eV": 7.13, "least_direct_gap_eV": 8.14, "magnetic_order": "none"}, "structure": {"cell": {"a": 4.622, "c": 14.922}, "sites": [["Zn", "6b", 0, 0, 0], ["C", "6a", 0, 0, 0.25], ["O", "18e", 0.2756, 0, 0.25]], "relaxed_in": "r²SCAN0", "starting_structure": "a measured one from the Crystallography Open Database", "before_relaxation": {"space_group": "R-3c", "cell": {"a": 4.653, "c": 15.025}, "sites": [["Zn", "6b", 0, 0, 0], ["C", "6a", 0, 0, 0.25], ["O", "18e", 0.2764, 0, 0.25]]}}, "measured": ["Measured at an unlisted temperature: a = 4.653 Å and c = 15.025 Å (American Mineralogist 46, 1283, 1961; COD 9000099). The relaxed volume is 2.0% smaller. In the measured cell, the relaxed fractional coordinates put every atom within 0.01 Å of its measured place."], "notes_on_the_results": {"notes": ["Relaxed ZnCO₃: space group R-3c, 10 atoms in the primitive cell, 9.20 Å³ per atom, 4.53 g/cm³", "Neighbours: Zn has 6 O at 2.10 Å [ZnO₆ octahedron]. C has 3 O at 1.27 Å. O has 1 C at 1.27 Å and 2 Zn at 2.10 Å. The shortest Zn–Zn distance is 3.65 Å.", "Formation energy: −1.638 eV per atom, from hcp Zn (space group P6_3/mmc), graphite (space group P6_3/mmc) and O₂ molecules.", "Magnetism: no moments.", "r²SCAN had relaxed the crystal to 9.34 Å³ per atom.", "Band gap (r²SCAN0): 7.13 eV, indirect, from the zone-boundary point k = (0, 0.5, 1) to a point near k = (0, 0, 1). The least direct gap is 8.14 eV, at a point near k = (0, 0, 0.65). On this structure r²SCAN's gap is 4.47 eV, and its least direct gap is 5.44 eV. Here k is in the reciprocal axes of the conventional cell."]}, "run_times": {"this_calculation": ["r²SCAN single point, 4 runs (10 atoms): from 3 s (50 k-points) to 5 s (448 k-points) on 4 vCPUs (AMD EPYC), summing to 16 s.", "r²SCAN relaxation (10 atoms, 100 k-points, 4 steps): 5 s on 4 vCPUs (AMD EPYC).", "r²SCAN0 relaxation (10 atoms, 50 k-points, 6 steps): 12 s on 16 vCPUs (AMD EPYC).", "r²SCAN single point with band energies, 3 runs (10 atoms, 100 k-points): from 6 s (bands at 12 k-points) to 7 s (bands at 40 k-points) on 4 vCPUs (AMD EPYC), summing to 20 s.", "r²SCAN0 single point with band energies (10 atoms, 4×4×4 k-mesh, bands at 2 k-points): 8 s on 16 vCPUs (AMD EPYC).", "Together these used 8.1 vCPU-minutes."]}}